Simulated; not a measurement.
{"formula": "HgIn4P4S", "space_group": "R3m", "property": "quasiparticle band gap", "method": {"name": "G₀W₀ from r²SCAN, without phonons or spin–orbit coupling, but for the values that name the coupling", "program": "dft", "known_error": "In our tests on 16 semiconductors with heavy atoms, none an oxide, G₀W₀ from r²SCAN missed the measured band gap by 0.2 eV on average without spin–orbit coupling, and by 0.13 with it."}, "notes": ["For the gap with spin–orbit coupling, each band edge is moved as the coupling moves it in r²SCAN.", "The DFT code gives the quasiparticle levels, and our own scripts extrapolate them in plane waves and k-points and interpolate them onto a denser mesh of k-points."], "structure": {"cell": {"a": 4.158, "c": 51.099}, "sites": [["Hg", "3a", 0, 0, 0], ["In", "3a", 0, 0, 0.1974], ["In", "3a", 0, 0, 0.3976], ["In", "3a", 0, 0, 0.5969], ["In", "3a", 0, 0, 0.7975], ["P", "3a", 0, 0, 0.0481], ["P", "3a", 0, 0, 0.2474], ["P", "3a", 0, 0, 0.4477], ["P", "3a", 0, 0, 0.8475], ["S", "3a", 0, 0, 0.6455]], "relaxed_in": "r²SCAN+rVV10", "starting_structure": "a calculated one, made by putting other elements into a structure from the Materials Project or the Crystallography Open Database and relaxing it with the learned potential PET-OMat"}, "values": {"band_gap_eV": 1.18, "gap_type": "direct", "valence_top_at": "Γ", "conduction_bottom_at": "Γ", "least_direct_gap_eV": 1.18, "numerical_error_eV": 0.06, "quasiparticle_weight_at_valence_top": 0.75, "quasiparticle_weight_at_conduction_bottom": 0.77, "gap_between_the_same_states_in_r²SCAN_eV": 0.8, "gap_between_the_same_states_with_bare_exchange_eV": 5.8, "band_gap_with_spin_orbit_eV": 1.15, "least_direct_gap_with_spin_orbit_eV": 1.15}, "ground_state": {"method": "r²SCAN+rVV10", "program": "dft", "energy_above_hull_meV_per_atom": 26, "band_gap_eV": 0.77, "band_gap_with_spin_orbit_eV": 0.73, "magnetic_order": "none"}, "notes_on_the_results": {"notes": ["G₀W₀ starts from r²SCAN without rVV10, whose gap on this structure is 0.80 eV.", "On 49 k-points, with the screening and the empty bands cut off at 100 eV, G₀W₀'s gap is an unconverged 1.14 eV. Extrapolating the mesh, from 25 and 49 points, changes that by +0.05 eV. Extrapolating the basis, by runs with harder PAW files and cutoffs of up to 260 eV on a coarser mesh, and by a remainder that is fitted to higher cutoffs in small cells, changes it by 0.00 eV. The numerical error is about ±0.06 eV, mostly from the basis."]}, "run_times": {"this_property": ["G₀W₀@r²SCAN quasiparticle energies with their ground state, 4 runs (10 atoms): from 12 s (4 k-points, 628 bands, 100 eV screening cutoff) to 57 s (25 k-points, 628 bands, 100 eV screening cutoff) on 4 vCPUs (AMD EPYC), summing to 2.2 min.", "G₀W₀@r²SCAN quasiparticle energies with their ground state, 2 runs (10 atoms): 41 s (49 k-points, 628 bands, 100 eV screening cutoff) and 41 s (4 k-points, 2,493 bands, 260 eV screening cutoff) on 16 vCPUs (AMD EPYC).", "r²SCAN+rVV10 single point with band energies (10 atoms, 121 k-points, bands at 11 k-points): 13 s on 4 vCPUs (AMD EPYC).", "r²SCAN single point, 2 runs (10 atoms): 12 s (49 k-points) and 19 s (196 k-points) on 4 vCPUs (AMD EPYC).", "r²SCAN single point with band energies, 2 runs (10 atoms, 121 k-points): 11 s (bands at 3 k-points) and 28 s (bands at 72 k-points) on 4 vCPUs (AMD EPYC).", "r²SCAN+SOC single point with band energies (10 atoms, 100 k-points, with a search for the band edges over many further k-points): 22 s on 16 vCPUs (AMD EPYC).", "Together these used 42 vCPU-minutes."]}}